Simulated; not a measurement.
{"formula": "C32H20Co2N2O8", "space_group": "C2/m", "property": "Bader charges", "method": {"name": "r²SCAN+rVV10, with Bader's analysis of the density", "program": "our DFT code", "known_error": "In our tests on over 100 crystals, our DFT code's and VASP's mean charges of an element differed by 0.01 e in the median, and by about 0.3 e at most, in perchlorates, where our DFT code's match a calculation with all the electrons."}, "notes": ["Sites are numbered by element in the order of the structure's list, and are given only where an element's atoms differ by 0.05 e or more.", "A Bader charge is not an oxidation state: in a salt it's usually smaller, and in an alloy it also counts how the atoms share the space.", "Our own script averages the atoms' charges, and gives any maximum of the density on a bond between two like atoms of a non-metal or metalloid to those atoms.", "The remaining notes are on the crystal's structure and ground state.", "The gap in r²SCAN+rVV10 is typically 20 to 30% too narrow, by our tests."], "structure": {"cell": {"a": 7.279, "b": 20.285, "c": 9.33, "beta": 112.45}, "sites": [["N", "4i", 0.1409, 0, 0.1533], ["H", "4i", 0.0996, 0, 0.7807], ["H", "4i", 0.3517, 0, 0.0555], ["H", "8j", 0.0429, 0.231, 0.1172], ["H", "8j", 0.0625, 0.3943, 0.1081], ["H", "8j", 0.1859, 0.2223, 0.3989], ["H", "8j", 0.2284, 0.3297, 0.9641], ["Co", "4i", 0.3684, 0, 0.3831], ["C", "4i", 0.0546, 0, 0.8789], ["C", "4i", 0.1936, 0, 0.0305], ["C", "8j", 0.0333, 0.2016, 0.8257], ["C", "8j", 0.0448, 0.1606, 0.5855], ["C", "8j", 0.0472, 0.1974, 0.3345], ["C", "8j", 0.1727, 0.4163, 0.4019], ["C", "8j", 0.1981, 0.3675, 0.1688], ["C", "8j", 0.2089, 0.1685, 0.9102], ["C", "8j", 0.223, 0.128, 0.6698], ["O", "8j", 0.0007, 0.4347, 0.6863], ["O", "8j", 0.2397, 0.0649, 0.4592]], "relaxed_in": "r²SCAN+rVV10", "starting_structure": "a measured one from the Crystallography Open Database"}, "values": {"mean_charges_e": {"N": -1.26, "H": 0.07, "Co": 1.18, "C": 0.26, "O": -1.19}, "charges_of_unlike_sites_e": {"H1": 0.1, "H2": 0.09, "H3": 0.06, "H4": 0.06, "H5": 0.05, "H6": 0.06, "C1": 0.56, "C2": 0.55, "C3": -0.04, "C4": 0.01, "C5": -0.01, "C6": 1.66, "C7": -0.04, "C8": -0.04, "C9": -0.02}, "mean_basin_volumes_Å3": {"N": 13.7, "H": 6.2, "Co": 8.5, "C": 10.0, "O": 14.7}}, "ground_state": {"method": "r²SCAN+rVV10", "program": "our DFT code", "energy_above_hull_meV_per_atom": 205, "magnetic_order": "none"}, "notes_on_the_results": {"notes": ["The basins leave out 4% of the cell, where the density is under 0.001 electrons per bohr³.", "The remaining notes are on the crystal's structure and ground state.", "Its volume ends 7% smaller than in the measured structure from which it began. The calculation leaves out thermal and zero-point expansion.", "The crystal's relaxation began in space group P-1 with 64 atoms in the primitive cell, and ended within 0.03 Å of the higher symmetry of space group C2/m."]}, "run_times": {"this_property": ["Our DFT code, r²SCAN+rVV10 single point with Bader charges (64 atoms, 75 k-points): 59 s on 16 vCPUs (AMD EPYC)."]}}